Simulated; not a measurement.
{"subject": "Diffusion of one W adatom on two layers of pseudomorphic W on Ta(110)", "series": ["Adatoms on two layers of pseudomorphic W on Ta(110), in which the adatom changes", "W adatoms on Ta(110), with a pseudomorphic cap beneath them, in which the cap changes"], "substrate": "The cell has Ta₄₈W₃₂ and one adatom, in 11.41 × 11.41 Å at 109°, and is 24.8 Å high. It was cut from the bcc crystal (a = 3.294 Å in r²SCAN+rVV10), with close-packed rows along x, and its lowest 32 atoms are held. The added element's arrangement is a chosen model, begun on the sites that continue the metal's own stacking, and wasn't compared with others, such as mixed, clustered or misfitted ones. The clean slab was relaxed in each semilocal method, also from one random shake, which found nothing lower by over 0.02 eV. No other reconstruction was tried, whatever the real face does.", "method": {"r²SCAN+rVV10": "Plane-wave PAW in the DFT code, with a cutoff of 450 eV (the middle of a smooth one), 3 × 3 k-points centred on Γ, Gaussian smearing of 0.15 eV extrapolated to zero, and a dipole correction. Sites and saddles were run without spin, unless a test of each found a lower magnetic state. Each site and saddle is converged to 0.03 eV/Å on DFT's own forces, and each saddle's DFT curvature along its path is negative or nearly zero, unless a doubt says otherwise. Forces had an SCF tolerance of 1e-6 eV an atom, which is looser than the default. Each energy had the default, and the program's search for lower electronic states.", "PBEsol": "Converged in the same way at its own lattice constant (-0.4%), with a cutoff of 420 eV. Its points began at r²SCAN+rVV10's, and it had no search of its own for other sites or paths.", "RPBE": "Converged in the same way at its own lattice constant (+1.4%), with a cutoff of 420 eV. Its points began at r²SCAN+rVV10's, and it had no search of its own for other sites or paths.", "search": "The learned potential PET-MAD-S v1.6.0 and then PET-OMat-S v1.0.0, corrected to this case's 10 r²SCAN+rVV10 points, proposed the structures. From 6 unlike places it found 1 site and traced 2 paths between sites, and 1 exchange with one surface atom, of which DFT followed the lowest if it came within about 0.6 eV of the hops. Every energy here is DFT's, but which sites a saddle joins, and the stability of each point in other directions, rest on that corrected potential. An exchange that DFT didn't follow can still end far below the adatom's lowest site.", "left_out": "The energies have no zero-point or thermal part, and no spin–orbit coupling. The cell is neutral, and the surface has no defects but those named."}, "known_errors": ["No measurement on a strained, capped, alloyed or partly covered metal was compared. Against 87 measured barriers on flat faces, mostly of metals, r²SCAN+rVV10's median error is 26% (0.08 eV), more often too high than too low, which misses our mark of 20%. Between cases that share an adatom or a substrate and differ by over 0.1 eV, it has the right order in 169 of 186 pairs, with a mean error of 47% of the mean difference. The measurements have errors too, and those of different laboratories sometimes differ severalfold. On the 67 that all three have, the median errors are 25% in r²SCAN+rVV10, 26% in PBEsol and 19% in RPBE.", "Against 26 measured adsorption energies of metal atoms, nearly all on metals, r²SCAN+rVV10's median error is 26% (0.53 eV; always guessing the measured median gives 15%), and it binds too strongly in 21. That misses our mark of 10%.", "A harder search from other starts, begun on another potential, was made for 24 random cases of this sort. It changed none of 31 barriers by over 0.03 eV, and 2 more had a value in only one of the searches. Rearranged structures are only met by chance, and it met one over 0.1 eV below the usual search's lowest in 1 of those cases. In one its lowest site was 1.6 eV (20%) higher.", "In 15 random cases on flat metals, two more layers with a finer k-mesh and more vacuum changed barriers by a mean of 0.01 eV (2% of their mean size) and at most 0.03 eV, and adsorption energies by a mean of 0.04 eV (1% or less of their mean size) and at most 0.14 eV. In 1 case the larger cell gave no barrier. In one more the two cells' lowest sites were unlike structures, 2.8 eV apart.", "In 11 random cases on flat metals, a wider cell changed barriers by a mean of 0.01 eV (3% of their mean size) and at most 0.07 eV, and adsorption energies by a mean of 0.04 eV (1% of their mean size) and at most 0.11 eV. In one more the two cells' lowest sites were unlike structures, 1.1 eV apart."], "meanings": "An adsorption energy is from the clean slab and the free atom, and is negative where the atom binds. A barrier for hopping is the highest saddle on the lowest route that was found from the adatom's lowest site to a copy of it, less that site's energy. A structure counts as rearranged, and not as a site, if an atom of the slab has left its place, or if the adatom lies over 2 Å below where it would touch the slab from above (by covalent radii).", "energies_eV": {"barrier for hopping, in the easiest direction": {"r²SCAN+rVV10": 1.026, "PBEsol": 1.023, "RPBE": 0.981}, "adsorption energy": {"r²SCAN+rVV10": -6.763, "PBEsol": -7.535, "RPBE": -6.324}}, "agreement_between_methods": ["The barrier for hopping spans 0.045 eV among these 3 methods, or 4% of their mean size.", "The adsorption energy spans 1.211 eV among these 3 methods, or 18% of their mean size.", "They agree on the sign of each energy that more than one of them gives."], "rates_per_second": {"about": "At 25, 100, 250 and 400 °C, for crossing one copy of that saddle from the site that its barrier counts from, by transition-state theory with no tunnelling or recrossing. Every method takes r²SCAN+rVV10's prefactors, which treat the adatom alone, on a held slab, as a quantum harmonic oscillator. The prefactors haven't been checked against measurements, and an error of 0.1 eV in a barrier changes a rate 49-fold at 25 °C and 5.6-fold at 400 °C.", "hopping, in the easiest direction": {"prefactor": "1.5e12, 1.5e12, 1.5e12, 1.5e12 (from vibrations of 1.5, 3.7 and 5.4 THz at the site, and 3.5 and 5.7 THz across the saddle)", "r²SCAN+rVV10": "7.0e-6, 2.1e-2, 2.0e2, 3.2e4", "PBEsol": "7.8e-6, 2.3e-2, 2.1e2, 3.4e4", "RPBE": "4.0e-5, 8.7e-2, 5.4e2, 6.9e4", "fastest_over_slowest": "5.8, 4.1, 2.7, 2.2"}}, "routes_in_r²SCAN+rVV10": {"barrier for hopping, in the easiest direction": "Routes of this height span the whole plane. On the corrected potential one of them has 1 move, of 2.9 Å, and advances by (-2.9, 0.0) Å."}, "sites_and_saddles_in_r²SCAN+rVV10": {"lowest site": {"place": "a long bridge (the lattice's own site)", "nearest_neighbours_A": "2 W at 2.46, 2 W at 2.77", "height_over_the_clean_slab's_outermost_atom_A": 1.73, "most_displaced_atom_of_the_slab": "W, by 0.14 Å", "adatom's_Bader_charge_e": -0.27, "adatom's_Hirshfeld_moment_muB": 0.0, "change_in_the_work_function_eV": -0.42, "atoms_around_the_adatom_A": "W 0.00 0.00 0.00; W -1.00 -1.41 -1.75; W 1.00 1.41 -1.75; W 1.84 -1.30 -1.62; W -1.84 1.30 -1.62; W 0.00 0.00 -3.82"}, "saddle of the hop": {"energy_over_the_lowest_site_eV": 1.026, "place": "a short bridge", "nearest_neighbours_A": "2 W at 2.39", "height_over_the_clean_slab's_outermost_atom_A": 1.84, "most_displaced_atom_of_the_slab": "W, by 0.13 Å", "adatom's_Bader_charge_e": -0.19, "adatom's_Hirshfeld_moment_muB": 0.0, "change_in_the_work_function_eV": -0.37, "adatom's_rough_share_of_the_motion_along_the_path": 0.92, "atoms_around_the_adatom_A": "W 0.00 0.00 0.00; W -0.49 1.43 -1.85; W 0.49 -1.43 -1.85; W 2.29 1.29 -1.75; W -2.29 -1.29 -1.75; W -3.33 1.36 -1.80; W 3.33 -1.36 -1.80; W -1.43 -0.04 -3.88; W 1.43 0.03 -3.88"}}, "clean_surface": {"work_function_eV": {"r²SCAN+rVV10": 4.76, "PBEsol": 4.71, "RPBE": 4.47}, "top_layer's_d_band_centre_from_the_Fermi_level_eV": {"r²SCAN+rVV10": {"W": 0.22}}}, "free_atom": {"moment_muB": {"r²SCAN+rVV10": 6.0, "PBEsol": 6.0, "RPBE": 6.0}, "note": "Each is that method's lowest state, while the real atom has 4 unpaired electrons (by ASE's table)."}, "run_times": ["r²SCAN+rVV10 relaxation of a bulk metal in the DFT code (1 atoms): 12 s on 8 vCPUs (AMD EPYC).", "r²SCAN+rVV10 relaxation of a clean slab (80 atoms): 1,236 s on 16 vCPUs (AMD EPYC).", "search for sites and paths on the learned potential PET-MAD-S v1.6.0 (81 atoms): 279 s on 8 vCPUs (Intel Xeon).", "r²SCAN+rVV10 single points that steer the search in the DFT code, 3 runs (81 atoms): 148 to 865 s each on 16 vCPUs (AMD EPYC 9755, Intel Xeon, Intel Xeon 6975P-C).", "search for sites and paths on the learned potential PET-OMat-S v1.0.0, corrected to the DFT points so far, 3 runs (81 atoms): 64 to 129 s each on 8 vCPUs (AMD EPYC, Intel Xeon).", "r²SCAN+rVV10 points that settle a minimum, and its search for lower states, in the DFT code (81 atoms): 1,354 s on 16 vCPUs (AMD EPYC).", "r²SCAN+rVV10 points that settle a saddle, and its search for lower states, in the DFT code (81 atoms): 2,639 s on 16 vCPUs (Intel Xeon).", "r²SCAN+rVV10 single point of a clean slab, with the search for lower states, in the DFT code (80 atoms): 2,513 s on 16 vCPUs (Intel Xeon).", "r²SCAN+rVV10 states of a free atom in the DFT code (1 atoms): 31 s on 8 vCPUs (AMD EPYC).", "r²SCAN+rVV10 single points for the adatom's vibrations in the DFT code, 2 runs (81 atoms): 566 to 802 s each on 16 vCPUs (AMD EPYC, Intel Xeon).", "PBEsol relaxation of a bulk metal in the DFT code (1 atoms): 8 s on 8 vCPUs (AMD EPYC).", "PBEsol relaxation of a clean slab, 2 runs (80 atoms): 43 to 527 s each on 16 vCPUs (AMD EPYC).", "PBEsol single point of a clean slab, with the search for lower states, in the DFT code (80 atoms): 1,170 s on 16 vCPUs (Intel Xeon).", "PBEsol states of a free atom in the DFT code (1 atoms): 13 s on 8 vCPUs (AMD EPYC).", "PBEsol points that settle a minimum, and its search for lower states, in the DFT code (81 atoms): 685 s on 16 vCPUs (AMD EPYC).", "PBEsol points that settle a saddle, and its search for lower states, in the DFT code (81 atoms): 1,736 s on 16 vCPUs (Intel Xeon).", "RPBE relaxation of a bulk metal in the DFT code (1 atoms): 9 s on 8 vCPUs (AMD EPYC).", "RPBE relaxation of a clean slab, 2 runs (80 atoms): 52 to 631 s each on 16 vCPUs (AMD EPYC).", "RPBE single point of a clean slab, with the search for lower states, in the DFT code (80 atoms): 682 s on 16 vCPUs (AMD EPYC).", "RPBE states of a free atom in the DFT code (1 atoms): 13 s on 8 vCPUs (AMD EPYC).", "RPBE points that settle a minimum, and its search for lower states, in the DFT code (81 atoms): 787 s on 16 vCPUs (AMD EPYC).", "RPBE points that settle a saddle, and its search for lower states, in the DFT code (81 atoms): 1,199 s on 16 vCPUs (AMD EPYC)."]}